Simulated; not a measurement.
{"formula": "Y2Au4Ga3Ge", "space_group": "P-4m2", "property": "electric field gradients and quadrupole couplings", "method": {"name": "r²SCAN", "program": "dft", "known_error": "These runs use's own PAW data, which differ from the ground state's."}, "notes": ["The gradients are for atoms at rest. Vzz is the tensor's principal value of largest size. A coupling is the size of eQVzz/h, for the isotope's tabulated quadrupole moment Q (Stone, IAEA, INDC(NDS)-0833, 2021). A site's number counts its element's sites in the structure's order.", "Spin–orbit coupling is left out, which can move the gradients at and beside Au. In our tests it moved some heavy elements' by next to nothing, and Bi's in Bi₂Se₃ by over half."], "caution": "Some of these results are doubtful; see the notes after them.", "structure": {"cell": {"a": 4.25, "c": 10.902}, "sites": [["Y", "2g", 0, 0.5, 0.2409], ["Au", "1a", 0, 0, 0], ["Au", "1b", 0.5, 0.5, 0], ["Au", "2g", 0, 0.5, 0.6398], ["Ga", "1c", 0.5, 0.5, 0.5], ["Ga", "2g", 0, 0.5, 0.8654], ["Ge", "1d", 0, 0, 0.5]], "relaxed_in": "r²SCAN", "starting_structure": "a calculated one from the Alexandria database"}, "values": {"sites": {"Y": {"Vzz_1e21_V_per_m2": 3.53, "asymmetry": 0.43}, "Au1": {"Vzz_1e21_V_per_m2": -8.99, "asymmetry": 0.0, "Vzz_axis": "along c", "isotope": "197Au", "quadrupole_coupling_size_MHz": 119, "highest_NQR_line_MHz": 59.5}, "Au2": {"Vzz_1e21_V_per_m2": -9.02, "asymmetry": 0.0, "Vzz_axis": "along c", "isotope": "197Au", "quadrupole_coupling_size_MHz": 119, "highest_NQR_line_MHz": 59.6}, "Au3": {"Vzz_1e21_V_per_m2": -5.7, "asymmetry": 0.4, "Vzz_axis": "along c (towards a neighbouring Ga)", "isotope": "197Au", "quadrupole_coupling_size_MHz": 75.4, "highest_NQR_line_MHz": 38.7}, "Ga1": {"Vzz_1e21_V_per_m2": -5.17, "asymmetry": 0.0, "isotope": "69Ga", "quadrupole_coupling_size_MHz": 21.4, "highest_NQR_line_MHz": 10.7}, "Ga2": {"Vzz_1e21_V_per_m2": -0.97, "asymmetry": 0.41, "isotope": "69Ga", "quadrupole_coupling_size_MHz": 4.01, "highest_NQR_line_MHz": 2.06}, "Ge": {"Vzz_1e21_V_per_m2": -4.35, "asymmetry": 0.0, "isotope": "73Ge", "quadrupole_coupling_size_MHz": 20.6, "highest_NQR_line_MHz": 3.44}}}, "ground_state": {"method": "r²SCAN", "program": "dft", "energy_above_hull_meV_per_atom": 42, "magnetic_order": "none"}, "notes_on_the_results": {"notes": ["At Au3, a coarser mesh of k-points changes the gradient by 9%.", "By Löwdin's projections in the DFT code, Au1's d orbitals hold 9.59 electrons, and dxy + dx²−y² − (dxz + dyz)/2 − dz² is +0.03, with z along the axis of Vzz; Au2's d orbitals hold 9.59 electrons, and dxy + dx²−y² − (dxz + dyz)/2 − dz² is +0.03, with z along the axis of Vzz; Au3's d orbitals hold 9.53 electrons, and dxy + dx²−y² − (dxz + dyz)/2 − dz² is +0.01, with z along the axis of Vzz. These counts move charge from anions to cations, so they compare only between sites with like neighbours, and to about 0.03 electron. A positive imbalance makes Vzz more positive, but uneven p orbitals, which aren't counted, often outweigh it.", "The gradient at Au1, Au2 and Au3 is less sure than the known error says. Those of linear gold(I) were 11 to 38% too small, and those of square-planar gold(III) up to 1.9 mm/s off, most of all where the measured one is near zero.", "At Y, Ga1, Ga2 and Ge, a coarser mesh of k-points may change the gradient by up to a quarter, or by 0.04 × 10²¹ V/m² where it is small."]}, "run_times": {"this_property": ["r²SCAN single point with electric field gradients (10 atoms, 1,960 k-points): 3.6 min on 4 vCPUs (Intel Xeon).", "r²SCAN single point with electric field gradients on a coarser k-mesh as a check (10 atoms, 968 k-points): 49 s on 4 vCPUs (Intel Xeon).", "r²SCAN single point (10 atoms, 432 k-points): 43 s on 4 vCPUs (AMD EPYC).", "Together these used 21 vCPU-minutes."]}}